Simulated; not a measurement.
{"formula": "LaCo5P3", "space_group": "Cmcm", "property": "surface energy and work function", "of": {"face": "(1 3 0)", "termination": "P (out of Co2P), with half a plane of La at 0.41 Å, 2 Co at 0.63 Å, 2 Co (out of Co2P) at 0.79 Å and 2 P at 1.32 Å beneath it as cut"}, "method": {"name": "r²SCAN on a slab", "program": "dft", "known_error": "In our r²SCAN tests on four faces of Fe and Ni, work functions were 0.25 to 1.0 eV too low, and Fe's mean surface energy matched measurement; other magnets' are untested."}, "notes": ["The surface stress is rough: in our test on one face of a metal, it went from 0.8 to 1.9 N/m with the mesh and the thickness.", "The moments are sizes, for each element's outermost atoms, however deep those lie. Each is within a sphere whose radius is about 0.4 of its atom's shortest bond, so a change in that bond at the face changes the value by that alone.", "The cut isn't flat, but goes round some atoms.", "The slab is bare and stoichiometric. A learned potential (PET-OMat) chose its cut and starting positions, from which r²SCAN relaxed it. A reconstruction may have been missed, and no other thickness was tried.", "The remaining notes are on the crystal's structure and ground state.", "r²SCAN can give a metal moments that are too large, or that the real one lacks, and can choose the wrong order."], "caution": "Some of these results are doubtful; see the notes after them.", "values": {"surface_energy_J_per_m2": 1.73, "work_function_eV": 3.85, "tensile_surface_stress_averaged_over_directions_N_per_m": 0.6, "outer_atoms_move_out_from_slab_middle_A": {"P": -0.09}, "moment_within_spheres_of_topmost_atoms_μB": {"Co": 1.13}, "their_moment_within_spheres_in_the_crystal_μB": {"Co": 0.67}}, "structure": {"cell": {"a": 3.623, "b": 11.489, "c": 11.32}, "sites": [["La", "4c", 0, 0.1638, 0.25], ["Co", "4a", 0, 0, 0], ["Co", "8f", 0, 0.1968, 0.5671], ["Co", "8f", 0, 0.45, 0.1479], ["P", "4c", 0, 0.8826, 0.25], ["P", "8f", 0, 0.3817, 0.535]], "relaxed_in": "r²SCAN", "starting_structure": "a calculated one from the Materials Project", "slab": {"atoms": 72, "thickness_A": 10.5, "surface_cell": {"a": 7.91, "b": 11.32, "gamma": 90.0}}}, "ground_state": {"method": "r²SCAN", "program": "dft", "energy_above_hull_meV_per_atom": 0, "magnetic_order": "ferromagnetic"}, "notes_on_the_results": {"notes": ["Those differ slightly, which adds to the error of any difference between the runs, and can by itself fail a check.", "The slab was started in the crystal's magnetic order, and no other was tried, but the spins of some Co atoms near a face turned over.", "The cut breaks 17.9 Co–P (2.28 to 2.33 Å), 15.6 Co–Co (2.39 to 2.66 Å), 8.9 La–Co (3.18 to 3.26 Å), 8.9 La–P (3.08 to 3.23 Å) and 2.2 La–La (3.62 Å) bonds per nm², for the two new faces together.", "The remaining notes are on the crystal's structure and ground state.", "Learned potentials relaxed some other structures of this formula and put them higher, and DFT didn't calculate them, so one may still be lower."]}, "run_times": {"this_property": ["The learned potential PET-OMat, first guess at the structure, which DFT may not use (18 atoms): 8 s on 4 vCPUs (Intel Xeon).", "The learned potential PET-OMat, screening and relaxations of candidate slabs, 5 runs: from 8 s (at most 96 atoms) to 3.6 min (at most 96 atoms, 12 faces) on 16 vCPUs, summing to 6.5 min.", "r²SCAN relaxation in a fixed cell, 3 runs (spin-polarised, cell with vacuum): from 80 s (18 atoms, 60 k-points, 6 steps) to 14 min (108 atoms, 16 k-points, 13 steps) on 16 vCPUs (AMD EPYC), summing to 24 min.", "r²SCAN single point, 6 runs (spin-polarised): from 84 s (18 atoms, 135 k-points, cell with vacuum) to 4.5 min (72 atoms, 35 k-points, cell with vacuum) on 16 vCPUs (AMD EPYC), summing to 20 min.", "r²SCAN single point (18 atoms, 875 k-points, spin-polarised): 54 s on 16 vCPUs (AMD EPYC).", "r²SCAN single point (36 atoms, 432 k-points, spin-polarised): 10 s on one H100 GPU.", "r²SCAN relaxation in a fixed cell (36 atoms, 30 k-points, spin-polarised, cell with vacuum, 14 steps): 1.9 h on 16 vCPUs (AMD EPYC).", "Together these used 44 vCPU-hours and 10 s of an H100.", "These runs were for 4 cuts of its faces together."]}}